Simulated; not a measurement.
{"formula": "AgInS2", "space_group": "Pna2_1", "property": "point defect", "of": {"defect": "Ag vacancy"}, "method": {"name": "r²SCAN supercell at one k-point, searched from several starting structures in PBEsol, corrected for its size, and set against HSE06's band edges", "program": "VASP 6.6.1, with our DFT code for the band edges and the permittivity, and pydefect 0.10.1 for the correction", "known_error": "This sort of defect wasn't checked systematically, but donors' levels deeper than 0.1 eV were 0.4 eV from measured ones on average, and anion vacancies' 0.6 eV; formation energies were 0.5 eV off for Schottky and Frenkel pairs, nearly all in halides, and a like calculation of neutral oxygen vacancies was 0.8 eV off."}, "notes": ["Charges from +1 to −1 were calculated, in a supercell of 48 atoms whose images lie 9.8 Å apart. There, at one mean-value k-point, away from Γ, VASP relaxed eight defect structures with PBEsol, and then, with r²SCAN, the best at each charge that the defect held. A relaxation stops, often at its first step in the second functional, once it is predicted to gain under 4 meV more in the first or 8 meV in the second, and that gain is counted. One that runs out of steps may have up to 50 meV left. The size correction (after Kumagai and Oba) uses a static permittivity of 9.1 to 9.7 by axis.", "Only the nearest neighbours are listed, so longer bonds may be left out.", "The remaining notes are on the crystal's structure and ground state.", "r²SCAN puts Cu's and Ag's filled d levels too high, so such a compound's gap is typically 0.6 to 1.1 eV too narrow, and can close."], "caution": "Some of these results are doubtful; see the notes after them.", "values": {"host_band_gap_eV": 1.6, "stable_charges": [0, -1], "transition_levels": [{"charges": "0/-1", "above_valence_band_eV": 0.08, "below_conduction_band_eV": 1.52, "kind": "shallow acceptor"}], "formation_energy_with_fermi_level_at_valence_band_top_eV": {"+1": 1.6, "0": 1.34, "-1": 1.43}, "formation_energy_with_fermi_level_in_mid_gap_eV": 0.62, "growth_for_these_energies": {"favours_the_defect": "most", "chemical_potentials_from_elements_at_0_K_eV": {"Ag": -0.34}, "in_equilibrium_with": ["elemental S", "solid AgIn₅S₈ from the Materials Project"]}, "opposite_growth": {"chemical_potentials_from_elements_at_0_K_eV": {"Ag": 0.0}, "in_equilibrium_with": ["elemental Ag"], "adds_to_formation_energy_eV": 0.34}}, "structure": {"cell": {"a": 7.049, "b": 8.297, "c": 6.744}, "sites": [["Ag", "4a", 0.0883, 0.124, 0], ["In", "4a", 0.0771, 0.6258, -0.0046], ["S", "4a", 0.0719, 0.6217, 0.3637], ["S", "4a", 0.0892, 0.1285, 0.3786]], "relaxed_in": "r²SCAN", "starting_structure": "a measured one from the Crystallography Open Database"}, "ground_state": {"method": "r²SCAN", "program": "our DFT code", "energy_above_hull_meV_per_atom": 0, "magnetic_order": "none"}, "notes_on_the_results": {"notes": ["Aligned by the mean electrostatic potential, HSE06's valence-band top lies 0.47 eV below r²SCAN's, and its conduction-band bottom 0.18 eV above r²SCAN's, whose gap is 0.96 eV with the supercell's settings. Unless it is said below, a deep level stays put while those edges move, so its depth changes by that edge's shift.", "The level (0/−1) is shallow: no deeper state of its hole was found by a search that began in PBEsol, and a hydrogen-like model with a calculated band mass of 0.54 free-electron masses binds it by roughly 0.084 eV. No positive state was found to be stable in the gap (though the crossing (+1/−1) lies only 0.09 eV inside the valence band).", "At a charge of −1, its 4 nearest S (at first 2.56 Å away) move about 0.1 Å inwards.", "At a charge of +1 it or the atoms near it can rearrange, but the best such structure that was found misses being stable by 0.26 eV where it comes nearest: one S atom nearby moves 1.1 Å, and then has 1 S at 2.12 Å, 1 Ag at 2.58 Å and 1 In at 2.58 Å, while one other S atom moves 0.9 Å towards the site.", "With the Fermi level less than 0.18 eV below the conduction-band bottom its energy is below zero, so it would form until it had pushed the Fermi level back.", "Another form of this crystal is 1 meV per atom lower, so this one may be unstable to a distortion that this supercell can't hold."]}, "run_times": {"this_property": ["Our DFT code, r²SCAN single point (16 atoms, 36 k-points): 14 s on 4 vCPUs (AMD EPYC).", "Our DFT code, HSE06 single point (16 atoms, 54 k-points): 3.7 min on 16 vCPUs (AMD EPYC).", "Our DFT code, r²SCAN single point with band energies (16 atoms, 54 k-points, bands at 4 k-points): 22 s on 4 vCPUs (AMD EPYC).", "Our DFT code, r²SCAN DFPT Γ-point phonons, permittivity and Born charges with their ground state (16 atoms, 72 k-points, 294-point k-mesh for the density and further k-points of its own for the field's response): 3.9 min on 16 vCPUs (AMD EPYC).", "pydefect, finite-size charge corrections, 8 runs: 2 s each on 4 vCPUs (AMD EPYC), summing to 16 s.", "Its runs, timed or not, include those on the perfect crystal, and any on an element, but not those behind its hull of competing phases."]}}